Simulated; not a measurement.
{"formula": "EuSe", "space_group": "Fm-3m", "property": "relaxed structure and ground state", "method": {"name": "revPBE+D3", "program": "dft", "in_general": "The crystal is relaxed with density functional theory in a plane-wave PAW code, using revPBE+D3, with spin. That is revPBE, a GGA functional, with the D3(BJ) correction for dispersion forces. DFT starts from a learned potential's guess (PET-MAD or PET-OMat) where that lies near the starting structure, and from the starting structure too where the guess goes far. A few collinear magnetic orders are tried wherever a moment survives, and the relaxation keeps the starting symmetry unless such an order lowers it. All this is at 0 K, for perfectly ordered crystals, without zero-point energy, spin–orbit coupling or a Hubbard U.", "caveats": ["The ground state's runs didn't search the filling of the open d or f shell, so a state of lower energy, perhaps with a gap, may have been missed."]}, "notes": ["Eu's 4f electrons are in the valence. Functionals often place such levels poorly, and we haven't tested revPBE+D3 on them."], "values": {"volume_Å3_per_atom": 26.92, "density_g_per_cm3": 7.12, "formation_energy_eV_per_atom": -2.115, "band_gap_eV": 0.0, "magnetic_order": "ferromagnetic", "net_spin_moment_μB_per_formula_unit": 6.98, "largest_atomic_spin_moment_μB": 6.76}, "structure": {"cell": {"a": 5.994}, "sites": [["Eu", "4a", 0, 0, 0], ["Se", "4b", 0.5, 0.5, 0.5]], "relaxed_in": "revPBE+D3", "starting_structure": "a measured one from the Crystallography Open Database", "before_relaxation": {"space_group": "Fm-3m", "cell": {"a": 6.191}, "sites": [["Eu", "4a", 0, 0, 0], ["Se", "4b", 0.5, 0.5, 0.5]]}}, "measured": ["Measured at an unlisted temperature: a = 6.191 Å (Wyckoff, Crystal Structures, volume 1, 1963; COD 9008634). The relaxed volume is 9.2% smaller."], "notes_on_the_results": {"notes": ["Relaxed EuSe: space group Fm-3m, 2 atoms in the primitive cell, 26.92 Å³ per atom, 7.12 g/cm³", "Neighbours: Eu has 6 Se at 3.00 Å [EuSe₆ octahedron]. Se has 6 Eu at 3.00 Å.", "Formation energy: −2.115 eV per atom, from bcc Eu (space group Im-3m, antiferromagnetic in revPBE+D3) and trigonal Se (space group P3_121).", "Magnetism: ferromagnetic, with a net moment of 6.98 μB per formula unit (μ₀M = 1.512 T). The pairs that Se bridges at over 140° are Eu–Se–Eu at 5.99 Å (180°). The moments within atomic spheres, whose radii are about 0.4 of each atom's shortest bond and so grow with it, are Eu 6.76, Se −0.07 μB.", "This is the lowest state found from five collinear starts. On the structure relaxed from parallel spins, rougher runs with fewer k-points give the states these energies in meV per Eu, by the share of Eu–Eu pairs that are opposed: parallel, 0; 1/4 at 4.24 Å and half at 6.00 Å, +14.3; 2/3 at 4.24 Å and none at 6.00 Å, +26; half at 4.24 Å and all at 6.00 Å, +30. With each relaxed and with the full k-points, the best other state of short period lies 26 meV per Eu higher. An order that turns over less often, as with two layers up and two down, or unevenly, as with one spin in four, lies closer to parallel spins, at +14.6 meV per Eu with the full k-points, but isn't counted as the best other state. The list leaves out further states, from +33 up.", "Band gap (revPBE+D3): none, so it is a metal. The density of states at the Fermi level, averaged over about 0.1 eV, is 0.43 per eV per atom. Its spin polarisation is 81%, in favour of the majority spin. It isn't a half-metal: the minority spin has a gap of 2.07 eV, but the Fermi level lies 0.19 eV above it."]}, "run_times": {"this_calculation": ["revPBE+D3 single point, 6 runs (spin-polarised): from 2 s (2 atoms, 6×6×6 k-mesh) to 27 s (8 atoms, 256 k-points, light settings) on 4 vCPUs (Intel Xeon), summing to 74 s.", "revPBE+D3 single point (8 atoms, 1,024 k-points, spin-polarised): 15 s on 16 vCPUs (Intel Xeon).", "revPBE+D3 relaxation, 2 runs (2 atoms, spin-polarised, 4 steps): 19 s (16×16×16 k-mesh) and 46 s (12×12×12 k-mesh) on 4 vCPUs (Intel Xeon).", "revPBE+D3 relaxation (4 atoms, 1,936 k-points, spin-polarised, 4 steps): 32 s on 16 vCPUs (Intel Xeon).", "revPBE+D3 single point with band energies, 2 runs (2 atoms, 16×16×16 k-mesh, spin-polarised): 8 s (bands at 5 k-points) and 13 s (bands at 145 k-points) on 4 vCPUs (Intel Xeon).", "s-dftd3, D3 dispersion energies at several volumes (2 atoms): 2 s on 4 vCPUs (AMD EPYC).", "Together these used 23 vCPU-minutes."]}}